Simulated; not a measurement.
{"formula": "BiMnO3", "space_group": "Pnma", "property": "electronic permittivity and Born charges", "method": {"name": "HSE06 perturbation theory, with the ions held, on the structure from r²SCAN+U (U = 1.7 eV on Mn), in its magnetic order", "program": "dft", "known_error": "In our tests of HSE06 on 15 magnetic insulators, beside four in which it gave no value or didn't finish, the electronic permittivity was typically 6% from the measured one, and no crystal's mean error was much over 10%, except in two compounds of Eu, whose values were 20 and 51% too high."}, "notes": ["The indices and the reflectance, at normal incidence, hold well below the gap and above the vibrations, and the polarisability is by Clausius and Mossotti's relation. A single permittivity is a mean over directions, and the single index and the reflectance follow from the mean electronic permittivity. The principal indices are listed lowest first, and the birefringence is their spread.", "Tensors have x along a and y in the plane of a and b, and a Born tensor is that of the atom at its site's listed position, with a row for each direction of the field. An element's sites are numbered in the structure's order.", "The structure's stability wasn't tested in HSE06.", "The values leave out spin–orbit coupling.", "The remaining notes are on the crystal's structure and ground state.", "In our tests on oxides, the gap in r²SCAN with a U missed measured ones by 0.5 eV on average, and was about as often too wide as too narrow.", "r²SCAN+U can choose the wrong magnetic order, or give one to a crystal that really has none."], "caution": "Some of these results are doubtful; see the notes after them.", "values": {"electronic_permittivity": 7.07, "refractive_index": 2.66, "principal_refractive_indices": [2.598, 2.638, 2.739], "birefringence": 0.141, "reflectance_below_the_gap": 0.206, "electronic_polarisability_Å3_per_formula_unit": 9.67, "electronic_permittivity_tensor": [[7.5, 0, 0], [0, 6.96, 0], [0, 0, 6.75]], "born_charges_e": [{"site": "Bi", "mean": 5.1, "tensor": [[5.22, 0, 0.65], [0, 5.21, 0], [0.33, 0, 4.86]]}, {"site": "Mn", "mean": 3.57, "tensor": [[4.21, -0.11, 0.71], [0.22, 3.45, 0.01], [0.43, -0.26, 3.05]]}, {"site": "O1", "mean": -2.73, "tensor": [[-2.23, 0, -0.85], [0, -2.98, 0], [-0.67, 0, -2.97]]}, {"site": "O2", "mean": -2.97, "tensor": [[-3.59, 0.29, 0.08], [0.51, -2.84, -0.25], [0.16, -0.37, -2.47]]}]}, "structure": {"cell": {"a": 5.671, "b": 7.669, "c": 5.569}, "sites": [["Bi", "4c", 0.0389, 0.25, 0.4972], ["Mn", "4a", 0, 0, 0], ["O", "4c", 0.4715, 0.25, 0.6014], ["O", "8d", 0.2116, 0.5457, 0.6713]], "relaxed_in": "r²SCAN+U (U = 1.7 eV on Mn)", "starting_structure": "a calculated one from the Materials Project"}, "ground_state": {"method": "r²SCAN+U", "program": "dft", "energy_above_hull_meV_per_atom": 32, "magnetic_order": "ferromagnetic"}, "notes_on_the_results": {"notes": ["Where the gap without exact exchange is narrow or closed, as it is here, HSE06's electronic permittivity can be far off. In our test on PbS, as HSE06 relaxed it, it was 24% too low.", "The remaining notes are on the crystal's structure and ground state.", "Another structure of this formula, one from the Materials Project in space group C2/c, lies 11 meV per atom below the crystal."]}, "run_times": {"this_property": ["HSE06 single point (20 atoms, 36 k-points, spin-polarised): 4.3 min on 16 vCPUs (AMD EPYC).", "HSE06 DFPT permittivity and Born charges with their ground state (20 atoms, 36 k-points, further k-points of its own for the field's response, spin-polarised): 6.3 min on 32 vCPUs (AMD EPYC).", "Together these used 4.5 vCPU-hours."]}}